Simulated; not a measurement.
{"step": "Al(acac)I2* → Al(acac)I* + I*", "abbreviations": {"acac": "acetylacetonate, C5H7O2"}, "face": "Ni₂Al₃(10-11)", "about": "Part of a network of reactions for the thermal atomic layer deposition of Ni2Al3 on itself. The slab was cut from the crystal at rev-vdW-DF2's lattice (a = 4.023, c = 4.895 Å), and is 8.5 Å thick, with its lowest 56% of atoms held and Al outermost. In rev-vdW-DF2 it had the lowest surface energy of 27 endings of 9 low-index faces that aren't polar, each in its smallest cell, at chemical potentials midway between those of the film's equilibria with its two neighbouring solids. In rev-vdW-DF2's tests of this slab with Cl, CO and an adatom, a finer k-mesh than the energies' moved an energy of adsorption by up to 0.01 eV (0.9%), a wider cell (where the site was the same) by 0.01 eV (0.9%), and more held layers by 0.04 eV (2.9%), where the percentages are of those energies' mean size.", "method": "Plane-wave PAW DFT in our DFT code. rev-vdW-DF2 made the structures and vibrations, from starts that learned potentials proposed, and r²SCAN+rVV10, optB88-vdW and RPBE are single points on those structures. optB88-vdW is close kin to rev-vdW-DF2, so their agreement shows little, and RPBE has no dispersion, so it binds large fragments too weakly. A star marks what is adsorbed. Each fragment is alone in its cell on a clean face, where a film that grows is crowded and rough. Energies are electronic, with no zero-point energy unless they say so. The slab is Al96Ni48, with its lowest 80 atoms held, in a cell of 1.93 nm² by 27.5 Å, with a dipole correction. Its k-mesh is 2×2 shifted for structures and 3×3 for energies, which are extrapolated from a Gaussian smearing of 0.2 eV. Each energy had a search for lower electronic states. rev-vdW-DF2's also tested for a magnet, and the other methods have spin only where it found one. Wavenumbers are with the slab held still, so by the reduced mass the stretch of a bond to one of its atoms is too low, by up to about half where that atom is much the lighter. Reactants and products are each at their lowest found, and apart, from runs that aren't among those timed here. Free molecules and solids were relaxed in rev-vdW-DF2 too, in cells and meshes of their own, and each method has one cutoff for them and the slab. Atoms count as bonded within 1.22 times the sum of their covalent radii plus 0.1 Å, and hollows of different stacking aren't told apart.", "search": "The learned potential PET-MAD began 18 scans and 40 guesses with the bonds half made, and refined the lowest, which it also tried at 24 other places. Another learned potential climbed from 32 copies of the lowest tops. DFT tried 2 of the lowest paths, and a lower one may exist. Moves between sites and conformers are taken to be faster than the step. One calculator jumped between all these structures, which is the likely cause of any warning on its trajectory's energy.", "known_errors": ["Against 15 barriers of small molecules on Ru, Rh, Ir and NiAl, derived from measurements (three are those of functionals that match molecular beams, one of them RPBE), the mean absolute error was 0.41 eV (46% of the mean size) in rev-vdW-DF2, 0.50 (55%) in r²SCAN+rVV10, 0.35 (39%) in optB88-vdW and 0.16 (18%) in RPBE. On average rev-vdW-DF2 put the 7 from the gas 0.56 eV (77%) too low, the 5 splittings on the surface 0.29 eV (31%) too low and the 3 recombinations 0.28 eV (22%) too high. In rev-vdW-DF2, 29 differences between them of over 0.2 eV (0.87 on average) were 58% off, and 86% had the right sign. So rev-vdW-DF2 missed our pass mark (0.2 eV and 25%, with differences under 50% off and 85% right in sign). RPBE met it. Trends between faces are barely tested. No measured case had a halogen, a precursor or a large ligand, or was on Mo or a silicide.", "In all 26 whole reactions that were checked against tabulated enthalpies (of metal halides, carbonyls and RuO₄), all four methods put the way from the gaseous precursor to the film too far uphill, by a mean 1.6 to 1.9 eV a molecule (47% to 57% of the mean size). Their spread doesn't show this error, and how it's shared among the steps is unknown.", "A random 162 steps were searched again on PET-MAD alone, about three times as hard and from another seed. In rev-vdW-DF2 its top was over 0.1 eV lower (about 14% of a typical barrier) in 24, and that much higher in 11. Only 10 of the lower ones were converged saddles that lead to the products, and those were at most 0.5 eV lower.", "As a test of the program alone, VASP made r²SCAN+rVV10 single points on the same structures for 1099 steps of smaller fragments without spin. Its barriers differed from our DFT code's by a mean 0.004 eV (0.6% of their mean size), and by at most 0.03."], "outcome": "On the lowest proposed path DFT found no saddle, and its start relaxed straight to the products. The top is no stationary point: DFT relaxed it with its reacting coordinates held where PET-MAD's path was highest, and with springs on any other bond within the adsorbate that was about to part.", "reaction_energy_eV": {"rev-vdW-DF2": -0.65, "r²SCAN+rVV10": -0.64, "optB88-vdW": -0.73, "RPBE": -0.68, "range": "0.09 eV, 13% of their mean size (0.09 eV without RPBE)", "signs": "agree"}, "in_rev-vdW-DF2": {"apart": {"Al(acac)I2*": "C to 1 Al (×2); O to 1 Al (×2); I to 1 Al", "Al(acac)I*": "C to 1 Al (×2); O to 1 Al (×2)", "I*": "I to 2 Al"}, "along_the_path": {"top": {"eV_against_the_top_on_the_structures_mesh": 0.0, "parting_Al1–I16_Å": 2.69, "bonded": "Al to 2 Al; C to 1 Al; O to 1 Al (×2); I to 1 Al"}, "after": {"eV_against_the_top_on_the_structures_mesh": -0.34, "parting_Al1–I16_Å": 3.72, "bonded": "Al to 4 Al; C to 1 Al; O to 1 Al (×2); I to 2 Al"}}, "at_the_top": {"bonds_to_the_slab_Å": {"Al1–Al(s)": [3.03, 3.04], "C6–Al(s)": [2.13], "O7–Al(s)": [1.95], "O15–Al(s)": [1.91], "I16–Al(s)": [2.8]}, "own_bonds_Å": {"C2–C6": 1.52, "Al1–O7": 1.82, "C6–O7": 1.49, "C6–C8": 1.47, "C8–C10": 1.38, "C10–C11": 1.5, "Al1–O15": 1.88, "C10–O15": 1.42, "Al1–I16": 2.69, "Al1–I17": 2.55}, "bader_charge_e": -1.98, "bader_charges_e": {"Al1": 2.15, "C2": 0.03, "C6": -0.1, "O7": -1.43, "C8": -0.1, "C10": 0.24, "C11": 0.03, "O15": -1.46, "I16": -0.76, "I17": -0.71}, "work_function_eV": {"clean": 3.88, "with_it": 4.07}, "largest_move_of_a_slab_atom_Å": 0.19, "wavenumbers_cm-1": "17i 30 36 49 76 83 93 111 134 167 196 221 243 253 255 269 300 335 366 376 407 479 534 557 572 691 735 806 847 917 989 998 1012 1044 1129 1168 1270 1347 1352 1404 1413 1425 1439 1536 2909 2914 2961 2984 2990 3022 3049", "structure_Å": "Al1 0.00 0.00 2.67; C2 2.63 2.65 3.07; H3 3.72 2.81 3.16; H4 2.18 3.59 2.73; H5 2.23 2.40 4.06; C6 2.35 1.54 2.06; O7 0.87 1.40 1.90; C8 3.01 0.28 2.41; H9 4.01 0.39 2.83; C10 2.55 -1.02 2.32; C11 3.17 -2.17 3.03; H12 3.02 -3.11 2.48; H13 4.25 -2.02 3.19; H14 2.68 -2.28 4.01; O15 1.20 -1.25 1.94; I16 -2.50 0.98 2.88; I17 0.46 -0.28 5.17; Al(s) 0.38 1.43 0.02; Al(s) 0.83 -1.32 0.07; Al(s) 3.05 2.01 0.10; Al(s) -2.30 0.81 0.09"}}, "notes": ["Whatever has over nine atoms other than H is in a wider cell than the rest. Each energy is taken against its own cell's clean slab.", "No barrier was sought between the gas and its adsorbed state."], "run_times": ["a search for a fragment's poses with the learned potential PET-MAD (161 atoms): 1,442 s on 16 vCPUs (Intel Xeon).", "a search for a step's saddles with the learned potential PET-MAD (161 atoms): 2,300 s on 16 vCPUs (Intel Xeon).", "rev-vdW-DF2 search for a saddle and its ends in our DFT code, with the learned potential PET-MAD choosing the steps (161 atoms): 3,545 s on 16 vCPUs (Intel Xeon).", "rev-vdW-DF2 relaxation of a slab in our DFT code (144 atoms): 128 s on 16 vCPUs (Intel Xeon).", "rev-vdW-DF2 single point on a slab in our DFT code, with a search for lower electronic states, 2 runs (144 atoms): 99 to 707 s each on 16 vCPUs (AMD EPYC, Intel Xeon).", "r²SCAN+rVV10 single point on a slab in our DFT code, with a search for lower electronic states, 2 runs (144 to 161 atoms): 301 to 380 s each on 16 vCPUs (AMD EPYC, Intel Xeon).", "optB88-vdW single point on a slab in our DFT code, with a search for lower electronic states, 2 runs (144 to 161 atoms): 102 to 270 s each on 16 vCPUs (AMD EPYC, Intel Xeon).", "RPBE single point on a slab in our DFT code, with a search for lower electronic states, 2 runs (144 to 161 atoms): 76 to 373 s each on 16 vCPUs (AMD EPYC, Intel Xeon).", "searches for saddles and their ends with a learned potential, and not DFT (161 atoms): 37 s on one shared H100.", "a run of our DFT code that needed more memory (161 atoms): 331 s on 16 vCPUs (AMD EPYC).", "rev-vdW-DF2 single point on a slab in our DFT code, with a search for lower electronic states (161 atoms): 277 s on 32 vCPUs (AMD EPYC).", "rev-vdW-DF2 force constants of an adsorbate by finite differences in our DFT code, 3 runs (161 atoms): 1,246 to 1,686 s each on 16 vCPUs (AMD EPYC, Intel Xeon)."]}